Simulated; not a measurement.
{"formula": "PbO2", "space_group": "P4_2/mnm", "property": "core-level shift in X-ray photoemission", "of": {"line": "O 1s", "reference": "IrO₂, in space group 136"}, "method": {"name": "r²SCAN without spin–orbit coupling, with a core electron taken out of one atom in a supercell of 48 atoms, and the valence electrons relaxed (ΔSCF). Our own script subtracts the reference crystal's result", "program": "VASP 6.6.1", "known_error": "In our tests on 43 lines of metals it missed the measured shifts by 0.3 eV on average, and Pd's and Pt's in intermetallics were about 0.6 too high."}, "notes": ["A positive shift is a higher binding energy than the reference's. The initial-state part is from the level's depth in the ground state, and the screening part is positive where the hole is screened less well than in the reference. Satellites, vibrations and surfaces are left out.", "The level's depth is from the crystal's own cell, and the screening part from two runs of the supercell with the same settings, with the hole and without. There the hole's atom is a species of its own, and the others may have softer PAW files.", "The reference was calculated at its measured structure."], "caution": "Some of these results are doubtful; see the notes after them.", "structure": {"cell": {"a": 4.985, "c": 3.405}, "sites": [["Pb", "2a", 0, 0, 0], ["O", "4f", 0.3073, 0.3073, 0]], "relaxed_in": "r²SCAN", "starting_structure": "a measured one from the Crystallography Open Database"}, "values": {"binding_energy_from_the_fermi_level_eV": 527.16, "binding_energy_shift_eV": -2.84, "initial_state_part_eV": -3.01, "screening_part_eV": 0.16, "counted_from": "the Fermi level", "reference_counted_from": "the Fermi level"}, "ground_state": {"method": "r²SCAN", "program": "our DFT code", "energy_above_hull_meV_per_atom": 0, "magnetic_order": "none"}, "notes_on_the_results": {"notes": ["The crystal has too few states at the Fermi level to take the hole's electron, so the supercell is left charged, with no correction for that. The energies may be too low by 0.1 to 0.3 eV.", "The remaining notes are on the crystal's structure and ground state.", "The ground state's bands, in r²SCAN, touch or overlap only slightly, and that functional can close a real gap."]}, "run_times": {"this_property": ["VASP, r²SCAN ground state with its core levels, 2 runs (6 atoms): 40 s (980 k-points) and 61 s (1,408 k-points) on 16 vCPUs (AMD EPYC).", "VASP, r²SCAN ΔSCF core-level binding energy from a ground state and a core-hole run, 3 runs (48 atoms, 75 k-points): 8.4 to 15 min each on 16 vCPUs, summing to 32 min.", "Together these used 9.0 vCPU-hours.", "Its runs, timed or not, include those on its reference."]}}